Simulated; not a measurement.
{"formula": "Cs2Sn3Se7", "space_group": "C2/c", "property": "orbital make-up of the electronic states", "method": {"name": "r²SCAN+rVV10, with Löwdin's projections of the states", "program": "our DFT code", "known_error": "In our tests on 61 crystals, our DFT code and VASP agreed within 0.05 eV on a centre and 1 point on a share nine times in ten, but another choice of orbitals often changes a share by 10 to 60% of itself, and typically moves a centre by 0.1 eV, or by 0.3 for an early metal's d and 0.7 for a metal's p."}, "notes": ["Our DFT code projects the states on free atoms' orbitals, made orthogonal by Löwdin's method, and our own script averages over energy, so counts and shares are approximate.", "A shell's centre is the mean energy of the middle 80% of its filled states, over all its element's atoms, and its marks are the means around their 10% and 90% points. Its count includes its share of the bonds, so a formally empty shell has one too.", "Energies are from the valence-band top, and states are counted down to −17 eV. A shell may have gaps between its marks, so its centre is a mean and needn't be a level. Weight in a distant band can pull a mark far out, and the centre too.", "The shares of the highest filled and the lowest empty state are means over any states that are degenerate with them. Those within 0.3 eV can differ, since a flatter band nearby can outweigh that state.", "The rest of the states lies in shells that aren't named, such as most elements' outer s, or in no orbital, as between the atoms. Most metals' empty p shells aren't projected on, so their neighbours' counts and shares take in part of that weight.", "The empty d shell of Cs isn't projected on, so the other atoms' shares take in part of that weight.", "These states are calculated without spin–orbit coupling, which would split Cs 5p, Se 4p and Sn 5p.", "The remaining notes are on the crystal's structure and ground state.", "The gap in r²SCAN+rVV10 is typically 20 to 30% too narrow, by our tests."], "values": {"filled_shells": {"Cs 5p": {"electrons_per_atom": 6.0, "centre_eV": -7.94, "lower_mark_eV": -8.0, "upper_mark_eV": -7.8}, "Sn 5s": {"electrons_per_atom": 1.2, "centre_eV": -7.41, "lower_mark_eV": -13.1, "upper_mark_eV": -5.5}, "Sn 5p": {"electrons_per_atom": 2.1, "centre_eV": null, "lower_mark_eV": null, "upper_mark_eV": -1.6}, "Se 4p": {"electrons_per_atom": 4.6, "centre_eV": -1.58, "lower_mark_eV": -4.5, "upper_mark_eV": -0.3}}, "shares_within_0.3_eV_of_the_valence_band_top_percent": {"Se 4p": 96, "Sn 5p": 1, "the rest": 2}, "shares_within_0.3_eV_of_the_conduction_band_bottom_percent": {"Se 4p": 58, "Sn 5s": 33, "Sn 5p": 2, "the rest": 7}, "shares_of_the_highest_filled_state_percent": {"Se 4p": 97, "Sn 5p": 1, "the rest": 2}, "shares_of_the_lowest_empty_state_percent": {"Se 4p": 55, "Sn 5s": 33, "Sn 5p": 3, "the rest": 9}}, "structure": {"cell": {"a": 23.399, "b": 13.546, "c": 14.493, "beta": 110.85}, "sites": [["Cs", "8f", 0.0985, 0.0866, 0.448], ["Cs", "8f", 0.1635, 0.3824, 0.9314], ["Sn", "8f", 0.0733, 0.1463, 0.7376], ["Sn", "8f", 0.1918, 0.0465, 0.2465], ["Sn", "8f", 0.2283, 0.2237, 0.7288], ["Se", "8f", 0.0424, 0.175, 0.8871], ["Se", "8f", 0.0734, 0.0308, 0.1697], ["Se", "8f", 0.1156, 0.2833, 0.6566], ["Se", "8f", 0.1917, 0.1101, 0.8633], ["Se", "8f", 0.194, 0.1946, 0.1227], ["Se", "8f", 0.2441, 0.1554, 0.396], ["Se", "8f", 0.2473, 0.06, 0.6558]], "relaxed_in": "r²SCAN+rVV10", "starting_structure": "a calculated one from the Open Quantum Materials Database"}, "ground_state": {"method": "r²SCAN+rVV10", "program": "our DFT code", "energy_above_hull_meV_per_atom": 33, "magnetic_order": "none"}, "notes_on_the_results": {"notes": ["Part of Sn 5p lies far down, among the s bands, which pull its lower mark down to −12.3 eV, and can pull its centre too, which comes out at −4.82 eV, so neither is given as a value.", "The highest energy at which Cs 5p holds most of the states is −7.78 eV, and the next band begins 0.75 eV above that."]}, "run_times": {"this_property": ["Our DFT code, r²SCAN+rVV10 single point with density of states (48 atoms, 3×3×3 k-mesh, 100-point k-mesh for the density of states): 6.2 min on 16 vCPUs (AMD EPYC)."]}}